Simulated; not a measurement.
{"formula": "MgSn2O3", "space_group": "Pnma", "property": "point defect", "of": {"defect": "In on Sn's site", "site": ["Sn", "4c", 0.2677, 0.25, 0.5037]}, "method": {"name": "r²SCAN supercell at one k-point, searched from several starting structures in PBEsol, corrected for its size, and set against HSE06's band edges", "program": "VASP 6.6.1, with our DFT code for the band edges and the permittivity, and pydefect 0.10.1 for the correction", "known_error": "Twenty donors' levels were 0.15 eV from measured ones on average, but the seven deeper than 0.1 eV were 0.4 off and the worst 1.4, and localised holes were up to 0.8 eV too deep; formation energies were 0.5 eV off for Schottky and Frenkel pairs, nearly all in halides, and a like calculation of neutral oxygen vacancies was 0.8 eV off."}, "notes": ["Only the nearest neighbours are listed, so longer bonds may be left out.", "The remaining notes are on the crystal's structure and ground state.", "The gap in r²SCAN is typically 20 to 30% too narrow, by our tests."], "caution": "Some of these results are doubtful; see the notes after them.", "structure": {"cell": {"a": 6.298, "b": 3.62, "c": 16.485}, "sites": [["Mg", "4c", 0.2205, 0.25, 0.1681], ["Sn", "4c", 0.2677, 0.25, 0.5037], ["Sn", "4c", 0.3571, 0.25, 0.8326], ["O", "4c", 0.0409, 0.25, 0.2675], ["O", "4c", 0.088, 0.25, 0.0513], ["O", "4c", 0.1771, 0.25, 0.6346]], "relaxed_in": "r²SCAN", "starting_structure": "a calculated one from the Open Quantum Materials Database"}, "values": {"host_band_gap_eV": 1.62, "stable_charges": [0, -1], "further_charges_may_be_stable": true, "transition_levels": [{"charges": "0/-1", "above_valence_band_eV": 0.43, "below_conduction_band_eV": 1.19, "kind": "hole localised at the defect"}], "formation_energy_with_fermi_level_at_valence_band_top_eV": {"0": 0.79, "-1": 1.22}, "formation_energy_with_fermi_level_in_mid_gap_eV": 0.41, "growth_for_these_energies": {"favours_the_defect": "most", "chemical_potentials_from_elements_at_0_K_eV": {"In": -0.42, "Sn": 0.0}, "in_equilibrium_with": ["the phases into which the crystal would decompose, in its place", "elemental Sn", "solid SnO₂ from the Materials Project", "solid In₂O₃ from the Materials Project"]}, "unpaired_electrons": {"0": 1, "-1": 0}}, "ground_state": {"method": "r²SCAN", "program": "our DFT code", "energy_above_hull_meV_per_atom": 101, "magnetic_order": "none"}, "notes_on_the_results": {"notes": ["Charges from +1 to −1 were calculated, in a supercell of 96 atoms whose images lie 9.6 Å apart. There, at one mean-value k-point, away from Γ, VASP relaxed eight defect structures with PBEsol, and then, with r²SCAN, the best at each charge that the defect held. A relaxation stops, often at its first step in the second functional, once it is predicted to gain under 4 meV more in the first or 8 meV in the second, and that gain is counted. One that runs out of steps may have up to 50 meV left. The size correction (after Kumagai and Oba) uses a static permittivity of 12 to 20 by axis. Of two sites it is on the one that is lowest at a charge of −1, by 0.02 eV in PBEsol. Its other charges were started only there, and on another site its levels may differ.", "Aligned by the mean electrostatic potential, HSE06's valence-band top lies 0.23 eV below r²SCAN's, and its conduction-band bottom 0.12 eV above r²SCAN's, whose gap is 1.27 eV with the supercell's settings. These values leave out spin–orbit coupling, which hardly changes the ground state's gap. Unless it is said below, a deep level stays put while those edges move, so its depth changes by that edge's shift.", "At the level (0/−1) the hole is localised on a single In (one with 4 O neighbours). Its energy is taken from the orbital that it empties, in the distorted cell with that orbital filled, since r²SCAN would spread it out, and moves with the valence-band top from r²SCAN to HSE06. In our tests holes that spread this far over their neighbours came out 0.2 to 0.3 eV too deep in a cell of the usual size. It isn't known whether the defect can turn positive, since no starting structure put a second hole into the first one's distortion.", "At a charge of −1, it has 4 O at 2.32 to 2.34 Å, where Sn had 4 O at 2.17 to 2.23 Å. At a charge of 0 the defect has the localised hole. 27% of its orbital is on one In, with 16% in all on two Sn nearby. The In's 4 bonds to O, of 2.32 to 2.34 Å, shorten by 0.08 Å.", "These energies put the crystal 101 meV per atom above its competing phases of other formulas, so it is taken as level with them, which narrows the chemical potentials' range or fixes them.", "The following capture's numbers are only for information, and aren't settled, since the carrier is loosely trapped, and in GaN such a one's emission came out 0.8 eV too low. At a charge of 0 the defect can capture an electron from the conduction-band bottom, which frees 1.19 eV. The atoms then move, by 1.7 amu^½ Å in mass-weighted distance, and give 0.34 eV to phonons, so the emission peaks at 0.85 eV. Of that relaxation, 0.13 eV is the correction for the cell's size, mostly for the ions' polarisation beyond it. The motion and its forces are only those within the cell. By the forces that set off that motion, the phonons' mean energy is 46 meV, and so the Huang–Rhys factor is 7.4. That makes the band 0.29 eV wide at half its height in the cold, and 0.35 eV at 300 K. The two states' parabolas cross 0.53 eV up, which is the classical barrier to capture without light. Any error in HSE06's gap passes into these energies.", "These numbers aren't settled, and are only for information. With the Fermi level at the valence-band top, the formation energy came out at 1.33 eV at a charge of +1.", "O₂ is taken as no richer than at 1000 K and 1 bar, and all else is at 0 K. With the Fermi level less than 0.40 eV below the conduction-band bottom its energy is below zero, so it would form until it had pushed the Fermi level back. No growth is in equilibrium with so unstable a crystal. Its own atoms' chemical potentials are on average 0.10 eV higher than those that are used, and one element's may be many times that, which would shift the formation energies, but not the levels."]}, "run_times": {"this_property": ["Our DFT code, r²SCAN single point (24 atoms, 30 k-points): 14 s on 4 vCPUs (AMD EPYC).", "Our DFT code, HSE06 single point with band energies (24 atoms, 64 k-points, bands at 1 k-point): 2.7 min on 32 vCPUs (AMD EPYC).", "Our DFT code, r²SCAN single point with band energies (24 atoms, 64 k-points, bands at 4 k-points): 30 s on 4 vCPUs (AMD EPYC).", "Our DFT code, r²SCAN DFPT Γ-point phonons, permittivity and Born charges with their ground state (24 atoms, 48 k-points, 231-point k-mesh for the density and further k-points of its own for the field's response): 4.8 min on 16 vCPUs (AMD EPYC).", "pydefect, finite-size charge corrections, 15 runs: 2 to 6 s each on 4 vCPUs, summing to 53 s.", "Its runs, timed or not, include those on the perfect crystal, and any on an element, but not those behind its hull of competing phases."]}}